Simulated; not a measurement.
{"formula": "Tl2HfSe3", "space_group": "P2_1/m", "property": "point defect", "of": {"defect": "Pb on Tl's site", "site": ["Tl", "2e", 0.7504, 0.25, 0.5038]}, "method": {"name": "HSE06 supercell at one k-point, with the atoms held where r²SCAN+rVV10 left them after a search in PBEsol, and corrected for its size", "program": "VASP 6.6.1, with our DFT code for the band gap and the permittivities, and pydefect 0.10.1 for the correction"}, "notes": ["Charges from +1 to −1 were calculated, in a supercell of 48 atoms whose images lie 11.3 Å apart. There, at one mean-value k-point, away from Γ, VASP relaxed eleven defect structures with PBEsol, and then, with r²SCAN+rVV10, the best at each charge that the defect held. A relaxation stops, often at its first step in the second functional, once it is predicted to gain under 4 meV more in the first or 8 meV in the second, and that gain is counted. One that runs out of steps may have up to 50 meV left. The size correction (after Kumagai and Oba) uses a static permittivity of 21 to 29 by axis. Of two sites it is on the one that is lowest at a charge of +1, by 0.17 eV in PBEsol. Its other charges were started only there, and on another site its levels may differ.", "Only the nearest neighbours are listed, so longer bonds may be left out.", "A shallow level's depth isn't the hybrid's own, since the model takes its mass and permittivity from the study in r²SCAN.", "The remaining notes are on the crystal's structure and ground state.", "Without spin–orbit coupling, a narrow gap in r²SCAN+rVV10 of a compound of Sb, Te, Hg or Tl can be too wide as well as too narrow.", "With spin–orbit coupling a gap in r²SCAN+rVV10 is usually too narrow, so it needn't be nearer the real one than the gap without."], "caution": "Some of these results are doubtful; see the notes after them.", "structure": {"cell": {"a": 8.146, "b": 3.882, "c": 10.623, "beta": 97.39}, "sites": [["Tl", "2e", 0.0639, 0.25, 0.1587], ["Tl", "2e", 0.7504, 0.25, 0.5038], ["Hf", "2e", 0.4101, 0.25, 0.8345], ["Se", "2e", 0.1307, 0.25, 0.69], ["Se", "2e", 0.4526, 0.25, 0.2891], ["Se", "2e", 0.6913, 0.25, 0.0139]], "relaxed_in": "r²SCAN+rVV10", "starting_structure": "a measured one from the Crystallography Open Database"}, "values": {"host_band_gap_eV": 1.02, "stable_charges": [1, 0], "transition_levels": [{"charges": "+1/0", "above_valence_band_eV": 1.01, "below_conduction_band_eV": 0.01, "kind": "shallow donor"}]}, "ground_state": {"method": "r²SCAN+rVV10", "program": "our DFT code", "energy_above_hull_meV_per_atom": 0, "magnetic_order": "none"}, "notes_on_the_results": {"notes": ["VASP then ran HSE06 on two of the defect's structures and on the perfect cell, with the atoms held. Those are the states that were stable in r²SCAN or might become so, and the hybrid hasn't tested any other charge. The valence-band top is the perfect cell's highest level, moved by r²SCAN's step from its k-point to the true top, and the gap of 1.0 eV is HSE06's by our DFT code. These values leave out spin–orbit coupling, which narrows the ground state's gap by 0.13 eV.", "As the Fermi level rises through the gap, the defect's charge goes from +1 to 0. (+1/0) is shallow: no deeper state of its electron was found, and a hydrogen-like model with a calculated band mass of 0.57 free-electron masses binds it by roughly 0.012 eV. No negative state was found to be stable in the gap.", "Counting from the valence-band top, the study from r²SCAN+rVV10's energies, in the same gap, has (+1/0) shallow, about 0.012 eV from the conduction-band bottom by a hydrogen-like model.", "At a charge of +1, it has 6 Se at 2.83 to 3.70 Å, where Tl had 6 Se at 3.07 to 3.50 Å, and lies 0.3 Å off the site.", "In HSE06 some of the charge is in a band at a charge of 0, so that state is left out.", "Spin–orbit coupling is left out, and could move a level in the 6p shell of Pb by half an eV or more, though hardly one in its 6s shell. At a charge of −1 the extra electrons spread widely from each of the search's usual starting structures that settled in PBEsol, whose conduction band lies too low. A DX centre isn't ruled out.", "These further numbers aren't settled. A state at a charge of 0 isn't counted, since some of the charge is in a band. If it is counted, then by HSE06's own states, at +1 and 0, (+1/0) lies 0.19 eV inside the conduction band. The energy of so spread an electron depends on the cell. At its one k-point, the perfect crystal's lowest empty level lies 0.51 eV above the conduction-band bottom, and the electron gains up to 0.10 eV by exchange with itself."], "on_the_method": {"known_error": "Twenty donors' levels were 0.13 eV from measured ones on average, but the eight deeper than 0.1 eV were 0.3 off and the worst 1.2."}}, "run_times": {"this_property": ["Our DFT code, r²SCAN single point, 2 runs (12 atoms): 16 s (30 k-points) and 35 s (120 k-points) on 4 vCPUs (AMD EPYC).", "Our DFT code, r²SCAN single point with band energies (12 atoms, 72 k-points, bands at 137 k-points): 18 s on 16 vCPUs (AMD EPYC).", "Our DFT code, r²SCAN single point with band energies (12 atoms, 72 k-points, bands at 28 k-points): 30 s on 4 vCPUs (AMD EPYC).", "Our DFT code, HSE06 single point with band energies (12 atoms, 48 k-points, bands at 1 k-point): 3.3 min on 16 vCPUs (AMD EPYC).", "Our DFT code, r²SCAN single point with band energies (12 atoms, 70 k-points, bands at 4 k-points): 19 s on 4 vCPUs (AMD EPYC).", "Our DFT code, r²SCAN DFPT Γ-point phonons, permittivity and Born charges with their ground state (12 atoms, 72 k-points, 270-point k-mesh for the density and further k-points of its own for the field's response): 11 s on one H100 GPU.", "pydefect, finite-size charge corrections, 11 runs: 2 s each on 4 vCPUs (AMD EPYC), summing to 22 s.", "Its runs, timed or not, include those on the perfect crystal, and the semilocal search for the defect's structures."]}}